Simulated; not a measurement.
{"formula": "K6PtF12", "space_group": "R-3", "property": "relaxed structure and formation energy", "method": {"name": "r²SCAN", "program": "dft", "known_error": "On oxides and halides in our tests, it missed measured formation enthalpies by 0.07 eV per atom and volumes by 1% on average. Its competing phases and elements may have used any of our builds. Put on one zero, their energies agreed within 0.13 meV per atom in nine of ten, but about one magnetic run in fifty ended in another state."}, "notes": ["A learned potential took the relaxation's first steps, and DFT finished it. No distortion of lower symmetry was looked for, except any that an order of spins or orbitals brings, so the crystal may be unstable against one.", "The values with spin–orbit coupling rest on a further run, with no atom moved and the spins started along c. All the others leave it out.", "The hull is built from a list of measured and predicted phases of these elements, in the same method. Most of those were relaxed by a learned potential and then loosely by DFT, which in a few left the potential's cell as it was.", "In our tests the cohesive energies of 22 transition metals missed by 0.4 eV per atom on average, and a compound carries its elements' errors in proportion.", "The states at the Fermi level are averaged over about 0.1 eV.", "A label such as F1 counts that element's sites, in the structure's order.", "The formation energy is relative to bcc K, fcc Pt and F₂ molecules.", "Our list of phases has no other structure of this formula, so none was compared.", "Without a U, r²SCAN can turn an insulating oxide or halide with moments into a metal.", "r²SCAN can give a metal moments that are too large, or that the real one lacks, and can choose the wrong order."], "caution": "Some of these results are doubtful; see the notes after them.", "values": {"formation_energy_eV_per_atom": -2.328, "energy_above_hull_meV_per_atom": 64, "cohesive_energy_eV_per_atom": 3.45, "band_gap_eV": 0.0, "states_at_fermi_level_per_eV_per_atom": 0.67, "unenhanced_sommerfeld_coefficient_mJ_per_K2_per_mol_of_atoms": 1.58, "density_g_per_cm3": 3.03, "volume_Å3_per_atom": 18.95, "magnetic_order": "ferromagnetic", "kind_of_order_is_decided_in_this_method": false, "net_moment_μB_per_formula_unit": 2.0, "formation_energy_with_spin_orbit_eV_per_atom": -2.336, "band_gap_with_spin_orbit_eV": 0.0, "states_at_fermi_level_with_spin_orbit_per_eV_per_atom": 0.98, "dimensions_of_bonding": 3, "is_polar": false, "nearest_neighbours_Å": {"Pt–F": 1.95, "F–F": 2.35, "K–F": 2.57}, "neighbours": {"K": "7 F at 2.57 to 2.87 Å", "Pt": "6 F at 1.95 Å [PtF₆ octahedron]", "F1": "1 Pt at 1.95 Å and 3 K (1 at 2.73, 1 at 2.77 and 1 at 2.87 Å)", "F2": "1 F at 2.35 Å and 4 K at 2.57 to 2.64 Å"}, "shortest_distances_of_other_pairs_Å": {"K–Pt": 3.88, "K–K": 3.89}, "lowest_mixture_of_other_formulas": [{"formula": "K2PtF6", "space_group": "P-3m1", "share_of_atoms": 0.474, "formation_energy_eV_per_atom": -2.384, "structure_is_from": "the Materials Project"}, {"formula": "KF2", "space_group": "I4/mmm", "share_of_atoms": 0.316, "formation_energy_eV_per_atom": -2.048, "structure_is_from": "our own calculations"}, {"formula": "KF", "space_group": "Fm-3m", "share_of_atoms": 0.21, "formation_energy_eV_per_atom": -2.929, "structure_is_from": "the Materials Project"}], "energy_above_that_mixture_meV_per_atom": 64}, "structure": {"cell": {"a": 10.953, "c": 10.395}, "sites": [["K", "18f", 0.0736, 0.2635, 0.6513], ["Pt", "3a", 0, 0, 0], ["F", "18f", 0.0452, 0.1663, 0.8973], ["F", "18f", 0.0722, 0.2535, 0.3979]], "relaxed_in": "r²SCAN", "before_relaxation": {"source": "a calculated one from the Alexandria database", "space_group": "R-3", "cell": {"a": 11.207, "c": 10.675}, "sites": [["K", "18f", 0.0616, 0.2561, 0.6488], ["Pt", "3a", 0, 0, 0], ["F", "18f", 0.0489, 0.1646, 0.8985], ["F", "18f", 0.0586, 0.2463, 0.4003]]}}, "notes_on_the_results": {"notes": ["The magnetic order is undecided, since the lowest states are too close to rank with confidence.", "Any gap is under 0.05 eV. Its Fermi level lies less than 0.1 eV below a gap of about 3.1 eV, with 2 holes between them for every 19 atoms.", "Spin–orbit coupling's change in the states at the Fermi level is so large that it may come from a sharp peak in the density of states, and is then unreliable."]}, "run_times": {"relaxation_and_ground_state": ["The learned potential PET-MAD, first guess at the structure, which DFT may not use (19 atoms): 15 s on 4 vCPUs (AMD EPYC).", "r²SCAN single point, 2 runs (19 atoms): 25 s (100 k-points, light settings) and 30 s (28 k-points, spin-polarised) on 4 vCPUs (Intel Xeon).", "r²SCAN single point, 11 runs (spin-polarised): from 17 s (19 atoms, 100 k-points, light settings) to 4.3 min (38 atoms, 162 k-points) on 16 vCPUs (Intel Xeon), summing to 13 min.", "r²SCAN relaxation (19 atoms, 5×5×5 k-mesh, spin-polarised, 9 steps): 82 s on 16 vCPUs (Intel Xeon).", "r²SCAN single point, 3 runs (spin-polarised, light settings): from 38 s (38 atoms, 50 k-points) to 2.6 min (19 atoms, 100 k-points) on 16 vCPUs (Intel Xeon), summing to 5.5 min.", "r²SCAN single point with band energies, 2 runs (19 atoms, 324 k-points, spin-polarised): 36 s (bands at 108 k-points) and 56 s (bands at 49 k-points) on 16 vCPUs (Intel Xeon).", "r²SCAN single point with density of states (19 atoms, 54 k-points, 432-point k-mesh for the density of states, spin-polarised): 40 s on 16 vCPUs (Intel Xeon).", "r²SCAN+SOC single point with density of states (19 atoms, 54 k-points, 432-point k-mesh for the density of states): 78 s on 16 vCPUs (Intel Xeon).", "Together these used 6.3 vCPU-hours."]}}